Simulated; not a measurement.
{"formula": "CsReF6", "space_group": "R-3", "property": "a calculation that gave no result", "of": {"calculation": "magnetocrystalline anisotropy", "settings": {"functional": "r2SCAN", "self-consistent": false}}, "method": {"name": "magnetocrystalline anisotropy, for the crystal as relaxed in r²SCAN", "program": "dft"}, "notes": ["The remaining notes are on the crystal's structure and ground state.", "The magnetic orders were compared without spin–orbit coupling, which is strong on Re, and can change which is lowest.", "r²SCAN can choose the wrong magnetic order, or give one to a crystal that really has none."], "caution": "The crystal's structure or ground state is in some doubt; see the notes after the results.", "structure": {"cell": {"a": 7.857, "c": 8.057}, "sites": [["Cs", "3a", 0, 0, 0], ["Re", "3b", 0, 0, 0.5], ["F", "18f", 0.0501, 0.2146, 0.639]], "relaxed_in": "r²SCAN", "starting_structure": "a measured one from the Crystallography Open Database"}, "ground_state": {"method": "r²SCAN", "program": "dft", "energy_above_hull_meV_per_atom": 0, "magnetic_order": "ferromagnetic", "kind_of_order_is_decided_in_this_method": false}, "notes_on_the_results": {"notes": ["The anisotropy is not settled, since second variation couldn't be solved, and self-consistent runs alone aren't made for an order of so low a symmetry. The finest k-mesh has 126 points, with a smearing of 0.05 eV.", "The remaining notes are on the crystal's structure and ground state.", "The magnetic order is undecided, since the lowest states are too close to rank with confidence.", "A distortion to a lower symmetry strains the crystal by up to 2.9% and shifts atoms by up to 0.09 Å, which is averaged out in the structure that is given.", "Without a U, the gap in r²SCAN of a compound with moments on an open d shell can be several times too narrow."]}, "run_times": {"this_calculation": ["r²SCAN single point with force-theorem magnetic anisotropy, stopped by an error (8 atoms, 126 k-points, spin-polarised): 24 s on 16 vCPUs (AMD EPYC).", "r²SCAN single point (8 atoms, 126 k-points, spin-polarised): 43 s on 4 vCPUs (AMD EPYC).", "pymatgen, Ewald sums of magnetic dipoles: 1 s on 4 vCPUs (AMD EPYC).", "Together these used 9.3 vCPU-minutes."]}}